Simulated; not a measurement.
{"material": "amorphous SiO₂/largely crystalline HfO₂ with an oxide layer of B, at 10.9×10¹⁴ cations/cm²", "family": "thinner and thicker dipole layers between amorphous silica and largely crystalline hafnia", "design": {"dopant": "B", "codopant": null, "share": 50, "cations": 12}, "added_cations_1e14_per_cm2": {"B": 10.88}, "method": "Learned potentials made this structure. NEP89 quenched the two films, and PET-MAD relaxed them, and then, with every mass set to 25 u, melted the middle of the stack at 5000 K, held it at 3200 K for 4.5 ps, cooled it to 1400 K in 9 ps and then to 100 K, and relaxed it. r²SCAN at 500 eV (PAW, Γ point, dipole correction) then relaxed it for up to 12 steps, towards 0.12 eV/Å. Atoms tagged 0 stayed where the potentials put them, and those tagged 2 moved as one body. The undoped stacks' and crystalline oxides' values were calculated beforehand in the DFT code, with the same PAW files. A threshold shift is the vacuum step of a blank, which is the same stack with a layer of HfO₂, less this stack's. The blank's layer has as many cations as this one. What HSE06 adds to the blank is taken from a blank with eight. No cell was tested for whether bonds still join the silica to the hafnia.", "check_against_measurements": "At this dose the method failed its check. With La, Al and Y, mean shifts from the blank were 0.37 V off, where predicting no shift gives 0.29, though the three came out in the measured order. From the stack with no layer, which wasn't the check's zero, they were 0.20 V off. The measured values were interpolated or scaled from other doses, and the other elements and quantities are unchecked at this one. No measured shift was compared for B.", "limits": "There is no silicon channel, gate metal or fixed charge, and the layer was put at the interface by hand. The potentials have no explicit long-range electrostatics. PET-MAD's energies favour large dipoles more than r²SCAN's do, so it probably exaggerates differences between layers. The slab's free faces can set its gap. The melt's height is fixed by an assumed volume for each oxide, which the added thickness mostly repeats.", "note": "This is one small glass. Its step scatters from glass to glass by 0.6 to 1.2 V, depending on the layer, so only the mean of many is a prediction. A state's shares are as the DFT code divides it among the atoms, and another division would give other shares.", "zero_of_the_shifts": "The blank only adds HfO₂ to HfO₂, which should shift nothing, yet its vacuum step lies 0.41 ± 0.05 V from that of the stack with no layer, for an unknown cause. So the zero of these shifts is unsure by about that much, and those from the blank were mostly more negative than the measured ones. This layer's mean shift is negative from the blank and positive from the stack with no layer, so the calculation doesn't show which way it moves a threshold.", "threshold_shift_of_all_cells_V": {"mean": -0.184, "standard_error": 0.105, "cells": 127, "mean_from_the_stack_with_no_layer": 0.22}, "r2SCAN": {"vacuum_step_hafnia_less_silica_eV": -1.975, "slab_gap_eV": 3.984, "highest_filled_state_shares": {"O": 0.94, "Si": 0.0, "Hf": 0.01, "B": 0.05}, "lowest_empty_state_shares": {"O": 0.39, "Si": 0.0, "Hf": 0.61, "B": 0.0}, "threshold_shift_V": 0.918, "largest_force_left_eV_per_angstrom": 0.07, "dopants": {"B": {"effective_coordination_number": 2.97, "oxygen_bond_angstrom": 1.368, "share_of_its_oxygens_on_Si": 0.09, "share_of_its_oxygens_on_Hf": 0.39}}, "Si_O_Si_bridges": 47, "oxygens_on_one_Si": 2, "O_O_bonds": 0}, "structure_from_the_learned_potentials": {"cell_angstrom": [10.5, 10.5, 30.0], "elements": "O Si O O Si O O O Si O O O Si Si O O Si O O Si Si Si O O O O O O O Si Si O O Si O Si Si O Si O O O O O O O Si O O Si O Si O Si O Si O O O Si O O O Si O O Si Si O O O O O O Hf O O Hf O Hf O Hf O O Hf O O O O O O Hf O O Hf Hf O O Hf O Hf O O O O O O Hf Hf Hf O Hf O Hf Hf O Hf O O O O Hf O O O Hf Hf O O Hf O O O Hf O O Hf O O O Hf O O O B B O O O O B B B B B O O O O O O O O B O B O B B B O O O O", "tags": "111010011110011110000000011011011100110100001000111110100110100100001011222122221211212122112121111122112111112221121122112212211222121112221221111111111111111111111111111111", "positions_angstrom": [[0.307, 8.386, 12.651], [9.622, 9.425, 12.284], [5.963, 6.173, 9.322], [5.727, 4.44, 7.541], [4.275, 8.344, 11.803], [9.86, 3.636, 6.142], [4.069, 10.345, 7.88], [7.526, 7.877, 10.615], [0.596, 1.43, 12.138], [6.933, 3.95, 9.964], [5.696, 7.963, 12.465], [3.89, 1.062, 5.538], [5.192, 7.603, 6.326], [6.232, 1.246, 11.161], [1.047, 4.602, 10.36], [3.207, 5.767, 9.37], [1.589, 5.909, 9.508], [2.062, 2.992, 5.89], [9.553, 6.292, 6.3], [6.739, 4.906, 8.699], [4.602, 10.347, 6.335], [10.162, 10.208, 6.768], [0.714, 2.523, 8.078], [4.682, 3.587, 5.454], [3.867, 2.398, 7.796], [8.241, 8.869, 12.957], [2.118, 0.988, 12.472], [0.279, 1.008, 5.97], [8.988, 2.454, 9.315], [8.512, 8.657, 9.59], [3.622, 2.554, 6.177], [1.116, 7.082, 10.502], [5.164, 1.924, 12.177], [7.006, 8.72, 11.901], [6.201, 0.14, 6.503], [4.479, 6.776, 9.169], [1.538, 8.104, 11.65], [0.482, 1.385, 10.526], [4.22, 1.172, 8.822], [3.101, 1.112, 9.975], [7.399, 4.626, 5.566], [4.439, 8.884, 5.628], [8.222, 4.952, 8.013], [5.248, 6.187, 5.531], [5.63, 1.334, 9.634], [1.017, 6.368, 8.007], [5.783, 4.693, 5.949], [9.318, 7.638, 8.635], [0.766, 5.364, 12.978], [0.264, 4.356, 11.8], [1.822, 9.477, 10.826], [2.813, 0.184, 11.252], [10.022, 0.412, 12.795], [8.778, 4.847, 6.466], [6.638, 10.217, 11.446], [7.301, 9.563, 7.005], [8.658, 9.953, 6.226], [0.462, 2.948, 12.568], [2.924, 7.674, 12.416], [10.303, 7.266, 7.391], [7.626, 2.041, 11.451], [10.142, 0.188, 8.322], [4.367, 7.405, 7.696], [8.247, 3.219, 10.541], [7.586, 9.566, 8.608], [0.325, 8.695, 6.737], [10.347, 1.604, 9.089], [0.586, 2.57, 6.462], [9.182, 4.287, 11.346], [6.732, 8.081, 6.603], [9.429, 9.49, 10.653], [4.338, 7.956, 10.237], [8.75, 9.436, 22.532], [5.25, 6.713, 22.731], [1.751, 8.187, 24.117], [6.143, 8.536, 18.654], [3.492, 1.792, 24.541], [10.497, 0.351, 23.011], [5.244, 4.184, 22.534], [10.497, 5.6, 23.018], [3.758, 0.444, 16.253], [5.252, 8.187, 24.122], [3.388, 5.274, 20.962], [6.697, 2.922, 20.126], [6.998, 0.349, 23.018], [1.347, 7.714, 19.655], [6.996, 1.789, 24.546], [8.775, 2.585, 18.843], [0.0, 9.482, 24.484], [1.748, 6.713, 22.729], [6.974, 0.187, 20.85], [8.735, 3.964, 20.353], [1.747, 1.463, 22.725], [8.555, 0.042, 18.857], [8.744, 2.936, 24.122], [1.998, 9.612, 20.26], [6.046, 9.271, 16.404], [1.718, 5.139, 18.954], [6.998, 1.413, 18.796], [5.173, 5.744, 19.126], [1.745, 2.935, 24.118], [7.004, 9.483, 24.494], [1.195, 6.649, 14.855], [10.384, 5.338, 20.846], [3.5, 7.043, 24.541], [0.06, 2.816, 20.493], [8.95, 7.766, 19.282], [5.156, 4.162, 20.412], [10.259, 1.247, 19.115], [3.21, 6.612, 19.283], [10.497, 1.788, 24.542], [3.498, 5.6, 23.016], [8.749, 6.713, 22.73], [3.225, 1.324, 17.953], [1.848, 3.788, 20.412], [8.747, 1.466, 22.729], [10.449, 6.384, 18.972], [3.43, 7.57, 17.564], [3.502, 9.485, 24.492], [0.002, 7.04, 24.545], [2.556, 9.71, 18.199], [8.524, 9.303, 20.466], [5.256, 9.434, 22.536], [5.248, 1.462, 22.732], [7.037, 5.326, 20.909], [8.751, 8.187, 24.119], [6.997, 5.598, 23.019], [8.608, 5.314, 18.862], [6.748, 2.079, 16.965], [3.497, 0.349, 23.015], [6.988, 4.231, 24.496], [1.754, 9.434, 22.531], [3.599, 0.124, 20.976], [5.244, 2.937, 24.12], [6.9, 8.066, 20.847], [10.466, 10.252, 20.701], [5.257, 9.55, 20.365], [8.739, 4.186, 22.538], [7.002, 7.039, 24.546], [1.745, 4.184, 22.535], [7.079, 6.681, 19.358], [10.49, 4.231, 24.492], [3.493, 4.234, 24.492], [3.633, 3.04, 19.658], [10.213, 1.91, 16.277], [1.043, 7.196, 16.087], [5.09, 0.636, 18.858], [4.676, 1.679, 14.498], [1.979, 4.42, 14.964], [6.567, 7.002, 17.008], [6.075, 6.545, 15.748], [6.369, 4.078, 14.731], [5.138, 2.407, 13.454], [1.284, 5.408, 14.285], [5.42, 8.832, 15.247], [5.433, 7.478, 14.985], [1.608, 8.447, 16.362], [8.883, 1.695, 16.027], [0.398, 2.887, 15.626], [1.795, 1.152, 19.45], [0.335, 1.16, 17.236], [2.529, 2.862, 16.794], [4.827, 9.773, 14.49], [7.692, 2.369, 16.019], [4.121, 9.954, 11.825], [1.689, 3.366, 15.833], [3.731, 8.197, 20.371], [6.222, 8.329, 17.335], [2.55, 8.606, 17.332], [4.402, 0.478, 15.084], [7.434, 3.275, 15.031], [6.26, 5.269, 15.411], [5.52, 3.711, 13.732], [0.286, 6.603, 17.047]]}, "structure_after_r2SCAN": {"cell_angstrom": [10.5, 10.5, 30.0], "elements": "O Si O O Si O O O Si O O O Si Si O O Si O O Si Si Si O O O O O O O Si Si O O Si O Si Si O Si O O O O O O O Si O O Si O Si O Si O Si O O O Si O O O Si O O Si Si O O O O O O Hf O O Hf O Hf O Hf O O Hf O O O O O O Hf O O Hf Hf O O Hf O Hf O O O O O O Hf Hf Hf O Hf O Hf Hf O Hf O O O O Hf O O O Hf Hf O O Hf O O O Hf O O Hf O O O Hf O O O B B O O O O B B B B B O O O O O O O O B O B O B B B O O O O", "tags": "111010011110011110000000011011011100110100001000111110100110100100001011222122221211212122112121111122112111112221121122112212211222121112221221111111111111111111111111111111", "positions_angstrom": [[0.348, 8.507, 12.62], [9.614, 9.487, 12.275], [5.966, 6.168, 9.321], [5.727, 4.44, 7.541], [4.274, 8.35, 11.789], [9.86, 3.636, 6.142], [4.069, 10.345, 7.88], [7.52, 7.878, 10.641], [0.588, 1.484, 12.131], [6.882, 3.904, 9.928], [5.677, 8.02, 12.549], [3.89, 1.062, 5.538], [5.192, 7.603, 6.326], [6.162, 1.222, 11.203], [1.008, 4.625, 10.34], [3.191, 5.8, 9.404], [1.57, 5.931, 9.507], [2.062, 2.992, 5.89], [9.553, 6.292, 6.3], [6.739, 4.906, 8.699], [4.602, 10.347, 6.335], [10.162, 10.208, 6.768], [0.714, 2.523, 8.078], [4.682, 3.587, 5.454], [3.867, 2.398, 7.796], [8.256, 8.902, 12.963], [2.084, 0.959, 12.44], [0.279, 1.008, 5.97], [8.934, 2.371, 9.3], [8.5, 8.652, 9.594], [3.622, 2.554, 6.177], [1.057, 7.102, 10.483], [5.065, 1.838, 12.222], [7.006, 8.724, 11.932], [6.201, 0.14, 6.503], [4.479, 6.776, 9.169], [1.524, 8.148, 11.586], [0.483, 1.433, 10.525], [4.22, 1.172, 8.822], [3.081, 1.15, 9.959], [7.399, 4.626, 5.566], [4.439, 8.884, 5.628], [8.222, 4.952, 8.013], [5.248, 6.187, 5.531], [5.608, 1.317, 9.661], [1.017, 6.368, 8.007], [5.783, 4.693, 5.949], [9.318, 7.638, 8.635], [0.43, 5.501, 12.874], [0.174, 4.377, 11.74], [1.828, 9.486, 10.716], [2.79, 0.186, 11.202], [9.975, 0.496, 12.772], [8.778, 4.847, 6.466], [6.619, 10.209, 11.469], [7.301, 9.563, 7.005], [8.658, 9.953, 6.226], [0.523, 3.016, 12.552], [2.9, 7.677, 12.338], [10.303, 7.266, 7.391], [7.537, 2.042, 11.48], [10.142, 0.188, 8.322], [4.367, 7.405, 7.696], [8.175, 3.147, 10.502], [7.586, 9.566, 8.608], [0.325, 8.695, 6.737], [10.347, 1.604, 9.089], [0.586, 2.57, 6.462], [9.123, 4.205, 11.28], [6.732, 8.081, 6.603], [9.408, 9.514, 10.646], [4.419, 7.958, 10.239], [7.717, 9.472, 22.385], [4.218, 6.75, 22.584], [0.719, 8.224, 23.97], [5.154, 8.647, 18.504], [2.46, 1.828, 24.394], [9.465, 0.387, 22.864], [4.211, 4.22, 22.388], [9.465, 5.636, 22.871], [2.692, 0.686, 16.074], [4.22, 8.223, 23.975], [2.354, 5.321, 20.811], [5.67, 3.011, 19.925], [5.966, 0.386, 22.871], [0.317, 7.779, 19.521], [5.964, 1.825, 24.399], [7.78, 2.651, 18.722], [-1.032, 9.519, 24.337], [0.716, 6.749, 22.582], [5.953, 0.253, 20.684], [7.702, 4.041, 20.209], [0.714, 1.5, 22.578], [7.584, 0.12, 18.7], [7.712, 2.972, 23.975], [0.977, 9.674, 20.146], [4.939, 9.348, 16.25], [0.673, 5.176, 18.842], [6.002, 1.467, 18.632], [4.144, 5.838, 18.978], [0.712, 2.971, 23.971], [5.971, 9.519, 24.347], [0.294, 6.797, 14.782], [9.316, 5.419, 20.714], [2.467, 7.08, 24.394], [-0.984, 2.891, 20.384], [7.932, 7.83, 19.151], [4.145, 4.25, 20.264], [9.278, 1.343, 18.997], [2.177, 6.667, 19.121], [9.464, 1.825, 24.395], [2.466, 5.636, 22.869], [7.717, 6.75, 22.583], [2.173, 1.453, 17.836], [0.851, 3.785, 20.267], [7.715, 1.502, 22.582], [9.421, 6.442, 18.839], [2.338, 7.699, 17.436], [2.47, 9.522, 24.346], [-1.031, 7.077, 24.398], [1.495, 9.844, 18.105], [7.504, 9.375, 20.305], [4.223, 9.47, 22.389], [4.216, 1.498, 22.585], [6.007, 5.398, 20.763], [7.719, 8.223, 23.972], [5.965, 5.635, 22.872], [7.573, 5.38, 18.709], [5.974, 2.046, 16.76], [2.465, 0.386, 22.868], [5.955, 4.268, 24.349], [0.722, 9.471, 22.384], [2.589, 0.172, 20.838], [4.212, 2.974, 23.974], [5.871, 8.136, 20.696], [9.441, 10.321, 20.566], [4.232, 9.619, 20.205], [7.706, 4.222, 22.391], [5.97, 7.076, 24.4], [0.712, 4.22, 22.388], [6.061, 6.759, 19.208], [9.458, 4.268, 24.345], [2.461, 4.271, 24.346], [2.66, 3.101, 19.526], [9.534, 2.157, 16.21], [0.018, 7.329, 15.994], [4.075, 0.725, 18.694], [4.041, 1.629, 14.384], [1.337, 4.686, 15.003], [5.558, 7.112, 16.862], [5.11, 6.64, 15.591], [5.669, 4.186, 14.661], [4.667, 2.341, 13.42], [0.662, 5.608, 14.234], [4.273, 8.862, 15.131], [4.353, 7.513, 14.859], [0.487, 8.615, 16.301], [8.213, 1.865, 16.015], [-0.314, 3.149, 15.551], [0.799, 1.32, 19.467], [-0.314, 1.442, 17.199], [1.76, 3.151, 16.815], [3.595, 9.76, 14.412], [6.985, 2.481, 15.945], [4.102, 9.956, 11.764], [0.97, 3.64, 15.82], [2.71, 8.254, 20.205], [5.188, 8.427, 17.184], [1.461, 8.743, 17.234], [3.424, 0.555, 14.957], [6.784, 3.495, 15.062], [5.446, 5.414, 15.22], [4.868, 3.687, 13.694], [-0.741, 6.691, 16.918]]}, "run_times": ["melt and quench of 2 cells with the learned potential PET-MAD, 64 runs (174 atoms): 2,327 to 4,877 s each on 4 vCPUs (AMD EPYC, Intel Xeon).", "r²SCAN relaxation, 128 runs (174 atoms): 106 to 581 s each on 16 vCPUs (AMD EPYC, Intel Xeon).", "HSE06 single point, 4 runs (174 atoms): 406 to 969 s each on 16 vCPUs (AMD EPYC, Intel Xeon)."]}